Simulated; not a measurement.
{"formula": "Tb2AuAl6Si4", "space_group": "R-3m", "property": "Bader charges", "method": {"name": "r²SCAN, with Bader's analysis of the density", "program": "our DFT code", "known_error": "In our tests on ten compounds of lanthanides with 4f in the core, our DFT code's charge on the lanthanide was 0.03 to 0.08 e higher than VASP's, and no other element's differed by more."}, "notes": ["Sites are numbered by element in the order of the structure's list, and are given only where an element's atoms differ by 0.05 e or more.", "A Bader charge is not an oxidation state: in a salt it's usually smaller, and in an alloy it also counts how the atoms share the space.", "Our own script averages the atoms' charges, and gives any maximum of the density on a bond between two like atoms of a non-metal or metalloid to those atoms.", "Electrons between the atoms, as in an electride, count as an atom's unless the density has a maximum there.", "The values leave out spin–orbit coupling.", "The remaining notes are on the crystal's structure and ground state.", "Tb is calculated as trivalent, with its 4f electrons held in the core, so their moment and levels are left out. Its PAW file is pslibrary's, regenerated with an added f projector that was set by agreement with VASP.", "The ground state's values with spin–orbit coupling are our DFT code's without it, plus the changes that VASP finds in r²SCAN, since our DFT code can't add it with our PAW files that hold 4f electrons in the core."], "structure": {"cell": {"a": 4.183, "c": 50.563}, "sites": [["Tb", "6c", 0, 0, 0.4343], ["Au", "3a", 0, 0, 0], ["Al", "6c", 0, 0, 0.0514], ["Al", "6c", 0, 0, 0.1852], ["Al", "6c", 0, 0, 0.3171], ["Si", "6c", 0, 0, 0.1354], ["Si", "6c", 0, 0, 0.2664]], "relaxed_in": "r²SCAN", "starting_structure": "a measured one from the Crystallography Open Database"}, "values": {"mean_charges_e": {"Tb": 1.52, "Au": -4.01, "Al": 1.86, "Si": -2.55}, "charges_of_unlike_sites_e": {"Al1": 1.83, "Al2": 1.81, "Al3": 1.94}, "mean_basin_volumes_Å3": {"Tb": 18.1, "Au": 38.6, "Al": 7.9, "Si": 33.3}}, "ground_state": {"method": "r²SCAN", "program": "our DFT code", "energy_above_hull_meV_per_atom": 0, "magnetic_order_without_4f_moments": "none"}, "run_times": {"this_property": ["Our DFT code, r²SCAN single point with Bader charges (13 atoms, 361 k-points): 26 s on 4 vCPUs (AMD EPYC)."]}}